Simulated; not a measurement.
{"formula": "Sr2PdGa7", "space_group": "P-4m2", "property": "relaxed structure and formation energy", "method": {"name": "r²SCAN", "program": "dft", "known_error": "On alloys and other crystals with few anions or none in our tests, it missed measured formation enthalpies by 0.05 eV per atom and volumes by 1.5% on average. Its competing phases and elements may have used any of our builds. Put on one zero, their energies agreed within 0.13 meV per atom in nine of ten, but about one magnetic run in fifty ended in another state."}, "notes": ["A learned potential took the relaxation's first steps, and DFT finished it. No distortion of lower symmetry was looked for, except any that an order of spins or orbitals brings, so the crystal may be unstable against one.", "The hull is built from a list of measured and predicted phases of these elements, in the same method. Most of those were relaxed by a learned potential and then loosely by DFT, which in a few left the potential's cell as it was.", "In our tests the cohesive energies of 22 transition metals missed by 0.4 eV per atom on average, and a compound carries its elements' errors in proportion.", "The states at the Fermi level are averaged over about 0.1 eV.", "A label such as Ga1 counts that element's sites, in the structure's order.", "The formation energy is relative to fcc Sr (ferromagnetic in r²SCAN, unlike the real metal; the moments lower that metal by about 8 meV per Sr atom), fcc Pd (ferromagnetic in r²SCAN, unlike the real metal; the moments lower that metal by about 10 meV per Pd atom) and α-Ga.", "Our list of phases has no other structure of this formula, so none was compared."], "structure": {"cell": {"a": 4.361, "c": 10.793}, "sites": [["Sr", "2g", 0, 0.5, 0.2472], ["Pd", "1a", 0, 0, 0], ["Ga", "1b", 0.5, 0.5, 0], ["Ga", "1c", 0.5, 0.5, 0.5], ["Ga", "1d", 0, 0, 0.5], ["Ga", "2g", 0, 0.5, 0.6361], ["Ga", "2g", 0, 0.5, 0.8738]], "relaxed_in": "r²SCAN", "before_relaxation": {"source": "a calculated one from the Alexandria database", "space_group": "P-4m2", "cell": {"a": 4.434, "c": 10.82}, "sites": [["Sr", "2g", 0, 0.5, 0.2464], ["Pd", "1a", 0, 0, 0], ["Ga", "1b", 0.5, 0.5, 0], ["Ga", "1c", 0.5, 0.5, 0.5], ["Ga", "1d", 0, 0, 0.5], ["Ga", "2g", 0, 0.5, 0.6366], ["Ga", "2g", 0, 0.5, 0.8751]]}}, "values": {"formation_energy_eV_per_atom": -0.546, "energy_above_hull_meV_per_atom": 22, "cohesive_energy_eV_per_atom": 3.3, "band_gap_eV": 0.0, "states_at_fermi_level_per_eV_per_atom": 0.31, "unenhanced_sommerfeld_coefficient_mJ_per_K2_per_mol_of_atoms": 0.73, "density_g_per_cm3": 6.23, "volume_Å3_per_atom": 20.53, "magnetic_order": "none", "dimensions_of_bonding": 3, "is_polar": false, "nearest_neighbours_Å": {"Ga–Ga": 2.57, "Pd–Ga": 2.57, "Sr–Ga": 3.33}, "neighbours": {"Sr": "14 Ga at 3.33 to 3.49 Å and 2 Pd at 3.45 Å", "Pd": "8 Ga (4 at 2.57 and 4 at 3.08 Å) and 4 Sr at 3.45 Å [distorted cuboctahedron]", "Ga1": "4 Ga at 2.57 Å, 4 Pd at 3.08 Å and 4 Sr at 3.45 Å [distorted cuboctahedron]", "Ga2 and Ga3": "8 Ga (4 at 2.63 and 4 at 3.08 Å) and 4 Sr at 3.49 Å [distorted cuboctahedron]", "Ga4": "5 Ga (1 at 2.57 and 4 at 2.63 Å) and 4 Sr at 3.33 Å", "Ga5": "3 Ga at 2.57 Å, 2 Pd at 2.57 Å and 4 Sr at 3.35 Å"}, "lowest_mixture_of_other_formulas": [{"formula": "SrGa4", "space_group": "I4/mmm", "share_of_atoms": 0.5, "formation_energy_eV_per_atom": -0.479, "structure_is_from": "the Materials Project"}, {"formula": "SrPdGa3", "space_group": "Cmcm", "share_of_atoms": 0.5, "formation_energy_eV_per_atom": -0.659, "structure_is_from": "the Materials Project"}], "energy_above_that_mixture_meV_per_atom": 22}, "notes_on_the_results": {"notes": ["The relaxed crystal is itself among the listed phases, one from Alexandria.", "No moments survive from a start with parallel spins."]}, "run_times": {"relaxation_and_ground_state": ["The learned potential PET-MAD, first guess at the structure, which DFT may not use (10 atoms): 14 s on 4 vCPUs (AMD EPYC).", "r²SCAN single point, 4 runs (10 atoms): from 12 s (192 k-points, light settings) to 24 s (432 k-points) on 4 vCPUs (AMD EPYC), summing to 76 s.", "r²SCAN relaxation, 2 runs (10 atoms, 5 steps): 10 s (196 k-points) and 15 s (432 k-points) on 16 vCPUs (AMD EPYC).", "r²SCAN single point with band energies (10 atoms, 256 k-points, bands at 121 k-points): 15 s on 16 vCPUs (AMD EPYC).", "Together these used 17 vCPU-minutes."]}}